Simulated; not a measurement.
{"formula": "Ba4AmRu3O12", "space_group": "C2/m", "property": "altermagnetism and spin splitting", "method": {"name": "r²SCAN", "program": "dft", "known_error": "Its classing of a given order agreed with a second analysis for all 137 antiferromagnets in our tests, so it is as sure as the calculated order and structure."}, "notes": ["These values belong to the calculated collinear order, which may well not be the real one, and another order would have others.", "The values leave out spin–orbit coupling.", "The remaining notes are on the crystal's structure and ground state.", "Nearly all the compounds of Am from which the hull is built are copies of like elements' compounds, so a missing competing phase is likelier than usual.", "A partly filled 5f shell has several states in r²SCAN, and a calculation can end in one that is up to 0.1 eV per atom above the lowest, with another gap and another ranking of the magnetic orders. In our tests against measurement, r²SCAN bound trivalent americium too weakly, by about 0.8 eV for each Am atom, and tetravalent by 0.4. So it can make americium divalent where it really isn't.", "The moments on americium are the spins alone, without the orbital moment. In trivalent americium, the usual kind, the orbital moment cancels the spin, so americium may really have no moment.", "r²SCAN puts the filled 5f levels of americium too high and the empty ones too low, which can close a gap.", "Without a U, r²SCAN can turn an insulating oxide or halide with moments into a metal.", "The magnetic orders were compared without spin–orbit coupling, which is strong on Ru, and can change which is lowest.", "r²SCAN can give a metal moments that are too large, or that the real one lacks, and can choose the wrong order."], "caution": "The crystal's structure or ground state is in some doubt; see the notes after the results.", "structure": {"cell": {"a": 10.158, "b": 5.937, "c": 10.433, "beta": 111.02}, "sites": [["Ba", "4i", 0.1307, 0, 0.3943], ["Ba", "4i", 0.2773, 0, 0.8466], ["Am", "2a", 0, 0, 0], ["Ru", "2d", 0, 0.5, 0.5], ["Ru", "4i", 0.4214, 0, 0.2407], ["O", "4i", 0.2297, 0, 0.1063], ["O", "4i", 0.3805, 0, 0.6137], ["O", "8j", 0.0209, 0.2627, 0.8554], ["O", "8j", 0.1211, 0.2683, 0.6345]], "relaxed_in": "r²SCAN", "starting_structure": "a guess, made by putting other elements into another crystal's structure, with its cell estimated from like compounds, by learned potentials and a fit to DFT's volumes"}, "values": {"is_altermagnet": false, "largest_spin_moment_within_a_sphere_μB": 4.81}, "ground_state": {"method": "r²SCAN", "program": "dft", "energy_above_hull_meV_per_atom": 0, "magnetic_order": "antiferromagnetic", "kind_of_order_is_decided_in_this_method": false}, "notes_on_the_results": {"notes": ["In the calculated order, spins are opposed in half of the Ru1–Ru2 pairs at 2.53 Å. An element's sites are numbered as they come in the structure. The real crystal's pattern can be another.", "It isn't an altermagnet, since a translation takes one spin's atoms to the other's, which makes the two spins' bands the same at every k-point. None of the orders that were searched is one.", "The remaining notes are on the crystal's structure and ground state.", "The magnetic order is undecided, since the lowest states are too close to rank with confidence.", "In its magnetic order, a distortion shifts atoms by up to 0.01 Å, which is averaged out in the structure that is given.", "Spin–orbit coupling takes the ground state's density of states at the Fermi level from 0.19 to 0.26 per eV per atom."]}}